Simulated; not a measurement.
{"formula": "NaAuBr4", "space_group": "P2_1/c", "property": "band gap", "method": {"name": "HSE06, without phonons or spin–orbit coupling, but for the values that name the coupling", "program": "dft", "known_error": "In our one test on a compound with trivalent Cu, Ag or Au, the mixed-valent AgO, HSE06's gap was a few tenths of an eV narrower than the measured one, though it often overstates other metals' gaps between d levels."}, "notes": ["HSE06's band edges were sought on its k-mesh, at points where the ground state's bands lie at or near their edges, and where its own levels pointed to a narrower gap. So a place that symmetry doesn't fix is usually taken from those bands, and is only rough.", "The change that spin–orbit coupling makes to the gap is from HSE06 made self-consistent with it.", "Coordinates of k are in the reciprocal axes of the conventional cell."], "caution": "The crystal's structure or ground state is in some doubt; see the notes after the results.", "structure": {"cell": {"a": 6.91, "b": 4.222, "c": 13.352, "beta": 117.81}, "sites": [["Na", "2a", 0, 0, 0], ["Au", "2d", 0.5, 0, 0.5], ["Br", "4e", 0.2001, 0.1846, 0.8552], ["Br", "4e", 0.3201, 0.4967, 0.1209]], "relaxed_in": "r²SCAN+rVV10", "starting_structure": "a calculated one from the Open Quantum Materials Database"}, "values": {"band_gap_eV": 2.02, "gap_type": "indirect", "valence_top_at": "near k = (0.42, 0, −0.53)", "conduction_bottom_at": "zone-boundary point k = (0.5, 0, 0)", "least_direct_gap_eV": 2.08, "least_direct_gap_at": "zone-boundary point k = (0.5, 0, 0)", "band_gap_with_spin_orbit_eV": 2.01, "gap_type_with_spin_orbit": "direct, or nearly so", "least_direct_gap_with_spin_orbit_eV": 2.01}, "ground_state": {"method": "r²SCAN+rVV10", "program": "dft", "energy_above_hull_meV_per_atom": 0, "band_gap_eV": 1.29, "band_gap_with_spin_orbit_eV": 1.22, "magnetic_order": "none"}, "notes_on_the_results": {"notes": ["At their nearest, the two edges' k-points lie 0.22 Å⁻¹ apart.", "In hindsight, the test on AgO probably shows no error of HSE06's.", "The remaining notes are on the crystal's structure and ground state.", "Learned potentials relaxed some other structures of this formula and put them higher, and DFT didn't calculate them, so one may still be lower."]}, "run_times": {"this_property": ["HSE06 single point with band energies (12 atoms, 48 k-points, bands at 2 k-points): 23 s on 32 vCPUs (Intel Xeon).", "HSE06 single point with band energies (12 atoms, 12 k-points, bands at 2 k-points): 20 s on 16 vCPUs (Intel Xeon).", "HSE06+SOC single point with band energies (12 atoms, 12 k-points, bands at 2 k-points): 2.3 min on 16 vCPUs (Intel Xeon).", "Together these used 55 vCPU-minutes."]}}